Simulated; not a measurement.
{"material": "amorphous Sn₇₃Ga₁₇In₁₀ oxide", "family": "amorphous oxide semiconductors", "design": {"base": "Sn", "second": "Ga", "second_percent": 17, "third": "In", "third_percent": 10, "fourth": null, "fourth_percent": 0}, "nominal_atomic_percent": {"Ga": 5.93, "In": 3.49, "O": 65.1, "Sn": 25.48}, "method": "One cell of this glass, which learned potentials quenched from the melt and DFT then relaxed. One cell's values scatter about the glass's. Springs kept the hot anions from pairing. So fast a quench leaves more disorder than a real glass has, and the composition may really crystallise or unmix. VASP then calculated the cells in r²SCAN+rVV10 at one k-point, without spin. A cell counts as relaxed if no force is over 0.15 eV/Å. A learned potential proposes how the ions follow a strain or a field, and directions in which it slides are pinned. That can leave one cell's modulus a fifth too high. The moduli are Voigt's averages, an upper bound. Neighbours are counted within 1.32 times the cation's usual distance to its three nearest anions, and their means are over the cations. The mean bond length averages each kind of bond's median. The formation energy is from the elements' crystals and molecules, whose runs had their own cutoff and k-meshes, with no correction. The electrons' responses are plain r²SCAN's. The spectrum is of independent electrons on a finer mesh, with the empty bands raised by HSE06's shift. Tauc's line is fitted where α is 30,000 to 200,000 per cm, and no gap is given where it ends well below the cells' lowest transitions. The index is at 633 nm, from ε∞ in a finite field, with that spectrum's dispersion.", "check_against_measurements": {"summary": "Against measurements on dense films and bulk glasses of oxides and oxynitrides, this method's mean error, and its root-mean-square error in a change, were: density 1% low and 5% (45 cases); Young's modulus 18% low and 21% (29 cases); index 1% high and 3% (34 cases); dielectric constant κ 3% low and 37% (76 cases); Tauc gap 13% low and 23% (31 cases, and 1 with no value). Over amorphous materials of all sorts, they were 1% high and 2% for 50 bond lengths, and 1% high and 13% for 53 coordination numbers. No formation energy or thermal conductivity was compared.", "properties": {"density": {"bar": "met", "least_change_taken_as_resolved": "12%"}, "Young's modulus": {"bar": "missed, with an error in a change of 21% (23% among films), against a bar of 11% and 64% for predicting no change", "least_change_taken_as_resolved": "26%"}, "refractive index": {"bar": "missed, with an error in a change of 4.1% among films, against a bar of 3.5% and 19% for predicting no change", "least_change_taken_as_resolved": "7%"}, "dielectric constant κ": {"bar": "missed, with an error in a change of 37% (45% among films), against a bar of 15% and 90% for predicting no change", "least_change_taken_as_resolved": "57%"}, "mean bond length": {"bar": "missed, with an error in a change of 2.7% among films, against a bar of 2% and 22% for predicting no change", "least_change_taken_as_resolved": "4%"}, "mean coordination number": {"bar": "missed, with an error in a change of 13% (15% among films), against a bar of 10% and 69% for predicting no change", "least_change_taken_as_resolved": "17%"}}}, "atoms_in_the_cell": {"Ga": 6, "In": 4, "O": 67, "Sn": 26}, "density_g_per_cm3": 6.457, "youngs_modulus_gpa": 134.42, "mean_coordination": 5.667, "mean_bond_length_angstrom": 2.057, "formation_energy_ev_per_atom": -1.792, "bulk_modulus_gpa": 108.071, "shear_modulus_gpa": 51.992, "failures": [], "structure_from_the_learned_potential": {"cubic_cell_side_angstrom": 10.929, "positions_angstrom": {"Ga": [[8.888, 2.324, 4.464], [4.408, 2.187, 6.334], [9.868, 1.229, 9.149], [5.169, 7.081, 3.495], [3.524, 7.588, 8.618], [2.995, 7.648, 5.212]], "In": [[2.499, 4.838, 6.568], [4.314, 1.949, 1.394], [0.736, 9.809, 8.835], [1.477, 2.828, 3.413]], "O": [[6.864, 7.33, 9.809], [2.535, 1.256, 7.305], [9.136, 2.323, 10.465], [8.478, 0.599, 4.965], [9.802, 7.643, 10.543], [1.32, 9.477, 0.025], [4.863, 8.595, 7.611], [3.469, 3.097, 2.915], [8.273, 0.821, 8.095], [7.601, 3.663, 8.092], [6.526, 6.113, 6.966], [7.104, 9.944, 3.398], [0.963, 4.885, 2.702], [8.62, 9.057, 1.563], [10.242, 2.566, 3.287], [9.091, 5.618, 8.768], [3.37, 6.073, 1.046], [9.659, 8.809, 5.466], [8.134, 8.642, 7.71], [2.34, 9.404, 5.688], [4.613, 2.71, 8.127], [5.272, 0.03, 1.229], [9.809, 2.803, 5.941], [1.967, 6.83, 9.492], [2.633, 8.445, 3.248], [1.53, 3.365, 5.535], [6.308, 1.86, 6.28], [4.446, 5.979, 9.442], [4.893, 8.15, 4.975], [4.291, 3.786, 5.503], [4.299, 8.444, 10.353], [10.686, 0.056, 7.223], [4.329, 0.44, 5.514], [1.052, 0.912, 4.66], [0.333, 5.47, 7.372], [9.231, 5.633, 5.864], [5.77, 3.485, 1.713], [0.432, 5.078, 10.705], [7.575, 3.587, 4.269], [1.025, 2.404, 1.25], [0.517, 7.205, 1.549], [5.832, 7.583, 1.886], [3.113, 6.746, 6.883], [8.976, 4.082, 1.421], [10.529, 0.177, 1.239], [1.196, 6.844, 4.887], [2.682, 9.403, 8.482], [6.839, 9.94, 6.132], [7.0, 10.019, 10.519], [3.554, 6.156, 3.948], [6.631, 4.956, 10.642], [6.276, 1.929, 10.278], [9.745, 10.203, 9.711], [7.445, 7.505, 4.667], [10.725, 2.672, 8.192], [5.684, 1.622, 3.48], [0.985, 1.009, 9.631], [10.855, 8.029, 7.927], [10.76, 9.281, 3.134], [7.985, 1.534, 1.773], [3.394, 0.735, 10.576], [2.463, 0.303, 2.389], [3.299, 3.258, 10.816], [6.053, 5.473, 3.743], [9.167, 6.516, 2.986], [2.291, 4.056, 8.547], [5.125, 0.151, 8.431]], "Sn": [[2.871, 2.198, 9.126], [6.521, 1.855, 8.297], [9.955, 2.115, 1.377], [7.007, 5.533, 8.778], [8.806, 10.346, 6.676], [0.646, 1.778, 6.451], [1.637, 10.101, 3.852], [10.61, 9.027, 1.054], [10.659, 7.103, 6.147], [2.109, 6.573, 2.651], [5.267, 6.796, 0.199], [7.221, 10.636, 1.526], [4.932, 10.294, 10.258], [10.358, 5.5, 1.559], [9.559, 4.146, 7.402], [6.353, 0.392, 4.815], [8.299, 8.743, 9.675], [3.718, 10.233, 7.025], [5.296, 3.603, 3.725], [7.312, 3.206, 0.476], [1.54, 0.5, 0.628], [6.365, 8.005, 6.427], [0.002, 6.44, 9.238], [7.956, 5.545, 4.322], [8.784, 8.645, 3.602], [2.648, 5.09, 10.321]]}}, "structure_relaxed_by_dft": {"cubic_cell_side_angstrom": 10.9, "positions_angstrom": {"Ga": [[8.841, 2.316, 4.447], [4.368, 2.164, 6.317], [9.84, 1.232, 9.13], [5.158, 7.127, 3.466], [3.509, 7.56, 8.622], [3.002, 7.625, 5.217]], "In": [[2.527, 4.807, 6.578], [4.266, 1.888, 1.475], [0.74, 9.782, 8.805], [1.452, 2.852, 3.419]], "O": [[6.841, 7.301, 9.764], [2.56, 1.268, 7.266], [9.093, 2.331, 10.44], [8.455, 0.577, 4.925], [9.779, 7.615, 10.513], [1.333, 9.459, 0.031], [4.868, 8.55, 7.61], [3.432, 3.135, 2.926], [8.257, 0.812, 8.061], [7.584, 3.639, 8.063], [6.533, 6.075, 6.917], [7.074, 9.903, 3.384], [0.941, 4.888, 2.71], [8.604, 9.025, 1.555], [10.205, 2.571, 3.28], [9.057, 5.613, 8.734], [3.374, 6.049, 1.073], [9.65, 8.784, 5.443], [8.137, 8.599, 7.672], [2.325, 9.38, 5.678], [4.618, 2.719, 8.115], [5.245, 10.887, 1.238], [9.765, 2.771, 5.934], [1.959, 6.803, 9.506], [2.664, 8.456, 3.192], [1.504, 3.378, 5.536], [6.281, 1.844, 6.251], [4.433, 5.93, 9.416], [4.887, 8.163, 4.976], [4.273, 3.789, 5.507], [4.29, 8.398, 10.344], [10.671, 0.05, 7.185], [4.31, 0.406, 5.47], [1.065, 0.923, 4.634], [0.344, 5.449, 7.349], [9.232, 5.606, 5.82], [5.721, 3.467, 1.707], [0.412, 5.046, 10.689], [7.526, 3.586, 4.267], [1.01, 2.417, 1.236], [0.51, 7.193, 1.551], [5.849, 7.606, 1.854], [3.072, 6.735, 6.889], [8.919, 4.085, 1.432], [10.49, 0.187, 1.218], [1.189, 6.869, 4.83], [2.688, 9.383, 8.473], [6.815, 9.925, 6.135], [6.981, 9.979, 10.473], [3.556, 6.161, 3.947], [6.618, 4.934, 10.618], [6.266, 1.885, 10.251], [9.72, 10.173, 9.679], [7.431, 7.501, 4.658], [10.703, 2.677, 8.18], [5.626, 1.629, 3.478], [0.986, 1.007, 9.583], [10.848, 8.004, 7.904], [10.754, 9.286, 3.12], [7.952, 1.515, 1.782], [3.384, 0.712, 10.53], [2.489, 0.339, 2.361], [3.304, 3.228, 10.821], [6.03, 5.493, 3.7], [9.134, 6.511, 2.979], [2.279, 4.039, 8.548], [5.11, 0.149, 8.402]], "Sn": [[2.89, 2.192, 9.112], [6.507, 1.841, 8.267], [9.916, 2.12, 1.375], [6.974, 5.499, 8.745], [8.791, 10.318, 6.644], [0.649, 1.776, 6.434], [1.668, 10.09, 3.832], [10.594, 9.009, 1.046], [10.65, 7.081, 6.125], [2.095, 6.575, 2.661], [5.268, 6.755, 0.199], [7.199, 10.588, 1.51], [4.914, 10.252, 10.228], [10.316, 5.492, 1.559], [9.536, 4.134, 7.374], [6.322, 0.38, 4.79], [8.282, 8.704, 9.638], [3.73, 10.183, 7.001], [5.261, 3.628, 3.714], [7.264, 3.179, 0.488], [1.53, 0.519, 0.611], [6.368, 7.982, 6.419], [0.006, 6.41, 9.213], [7.919, 5.541, 4.312], [8.779, 8.626, 3.589], [2.64, 5.054, 10.332]]}}, "run_times": ["melt and quench on the learned potential PET-MAD-S 1.6 (with VASP's single points, to correct its pressure), 6 runs (98 to 103 atoms): 2,206 to 5,264 s each on 16 vCPUs (AMD EPYC, Intel Xeon).", "r²SCAN+rVV10 relaxation in VASP, 6 runs (98 to 103 atoms): 790 to 5,624 s each on 16 vCPUs (AMD EPYC).", "r²SCAN response to a field in VASP, 4 runs (98 to 103 atoms): 2,043 to 3,093 s each on 16 vCPUs (AMD EPYC).", "r²SCAN+rVV10 force constants in VASP, 4 runs (98 to 103 atoms): 1,497 to 3,671 s each on 16 vCPUs (AMD EPYC, Intel Xeon).", "r²SCAN+rVV10 elastic constants in VASP, 6 runs (98 to 103 atoms): 2,592 to 3,974 s each on 16 vCPUs (AMD EPYC).", "HSE06 levels in VASP, 4 runs (98 to 103 atoms): 274 to 424 s each on 16 vCPUs (AMD EPYC).", "r²SCAN optical spectrum in VASP, 4 runs (98 to 103 atoms): 1,221 to 2,357 s each on 16 vCPUs (AMD EPYC, Intel Xeon).", "r²SCAN response to a field in VASP (again, by damped steps, as the Born charges had missed their sum rule) (103 atoms): 4,614 s on 16 vCPUs (Intel Xeon)."]}